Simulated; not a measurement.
{"formula": "GaGeS", "space_group": "R-3m", "property": "band gap under pressure", "method": {"name": "r²SCAN+rVV10, from cells of slightly less and more volume with the shape and atoms relaxed, at 0 K", "program": "dft", "known_error": "In our tests of r²SCAN on nine mostly stiff crystals without moments, the gap's dE/d ln V was on average 1.0 eV from the measured one and its dE/dP 7 meV per GPa, though a soft crystal's error per GPa can be many times that."}, "notes": ["Its molecules, chains or layers are only weakly bound to one another, so the modulus, and any slope per GPa, is rough."], "caution": "Some of these results are doubtful; see the notes after them.", "values": {"gap_slope_with_pressure_meV_per_GPa": null, "gap_slope_with_log_volume_eV": null, "least_direct_gap_slope_with_log_volume_eV": null, "hydrostatic_bulk_modulus_GPa": 36.4}, "structure": {"cell": {"a": 3.765, "c": 32.453}, "sites": [["Ga", "6c", 0, 0, 0.2447], ["Ge", "6c", 0, 0, 0.3192], ["S", "6c", 0, 0, 0.1185]], "relaxed_in": "r²SCAN+rVV10", "starting_structure": "a calculated one from the Alexandria database"}, "ground_state": {"method": "r²SCAN+rVV10", "program": "dft", "energy_above_hull_meV_per_atom": 50, "band_gap_eV": 0.4, "magnetic_order": "none"}, "notes_on_the_results": {"notes": ["With 2% less and more volume (steps of 0.02 in ln V), and the shape and atoms relaxed, the pressure changes by +0.83 and −0.62 GPa, which is a bulk modulus of 36.4 GPa. Each 1% of volume changes a by 0.16% and c by 0.67%.", "The r²SCAN+rVV10 gap changes by +31 meV when squeezed and by −21 meV when stretched. Those make no single slope. The squeezed side alone gives a dE/d ln V of −1.56 eV and the stretched side −1.03, and neither counts as a result.", "The least direct gap changes by +31 meV when squeezed and by −21 meV when stretched. Those make no single slope. The squeezed side alone gives a dE/d ln V of −1.57 eV and the stretched side −1.04, and neither counts as a result.", "The remaining notes are on the crystal's structure and ground state.", "In r²SCAN+rVV10, a gap as narrow as this crystal's is often half the real one, or less."]}, "run_times": {"this_property": ["r²SCAN+rVV10 relaxation in a fixed cell, 7 runs (6 atoms, 432 k-points): from 4 s (1 step) to 10 s (5 steps) on 16 vCPUs (AMD EPYC), summing to 49 s.", "r²SCAN+rVV10 single point with band energies, 3 runs (6 atoms, 169 k-points): from 6 s to 7 s (both of those: bands at 40 k-points) on 4 vCPUs (AMD EPYC), summing to 19 s.", "Together these used 14 vCPU-minutes."]}}